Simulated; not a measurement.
{"title": "On LiF(100), In(CH₃)₃ hands one CH₃ to one Li atom, and leaves with one of the surface's halogen atoms", "sort": "barrier of a ligand exchange", "process": "A model of a step in thermal atomic layer etching. Materials and reagents are varied systematically, so this pair needn't be a known or workable etch.", "equation": "F* + In(CH₃)₃ → CH₃* + InF(CH₃)₂", "notation": "A star marks what is bound to the surface. Each gas is the one written molecule, though some would condense or form dimers, as those of Al and Ga do strongly.", "surface": "LiF(100). The reacting atom is one of the top Li atoms, chosen for its low coordination. It starts with 5 F as neighbours, of which no F is terminal. Only paths that hand the ligand to that atom were searched.", "series": [{"series": "On fluorides and fluorinated surfaces, In(CH₃)₃ hands one CH₃ to a metal atom, and leaves with one of the surface's halogen atoms", "what_changes": "the surface", "here": "LiF(100)"}, {"series": "On LiF(100), a reagent hands one CH₃ to one Li atom, and leaves with one of the surface's halogen atoms", "what_changes": "the reagent", "here": "In(CH₃)₃"}, {"series": "On LiF(100), M(CH₃)₃ hands one CH₃ to one Li atom, and leaves with one of the surface's halogen atoms", "what_changes": "the central atom M", "here": "In"}], "method": {"slab": "The slab was cut from the crystal, at r²SCAN+rVV10's lattice, as a stoichiometric and nonpolar one whose ending the learned potential PET-MAD chose. Both its sides were relaxed in r²SCAN+rVV10 before its lowest atoms were held. For this record DFT relaxed all but the 60 held atoms of the slab's 150 (Li₇₅F₇₅), in a periodic cell of 11.58 by 11.58 Å at 118° (1.18 nm²) that is 25 Å high.", "dft": "Plane-wave PAW DFT, with a cutoff of 570 eV (around which the plane waves fade out), the Γ point alone, Gaussian smearing of 0.02 eV and a dipole correction. Each gas is one molecule in a box, at the same cutoff. Structures were converged on r²SCAN+rVV10's own forces, to 0.03 eV/Å unless a doubt says otherwise, by our optimiser, in which a learned potential only chooses the next point. Each energy is then a single point with a search for lower electronic states, magnetic ones included. The values in HSE06-D3(BJ), rev-vdW-DF2, RPBE and ωB97M-V are such single points on r²SCAN+rVV10's structures, and not those methods' own minima or saddles. RPBE has no dispersion term, so can put a state that dispersion binds, as it does a large adsorbed molecule, far too high.", "search": "Paths were searched with the potential PET-MAD (PET-MAD-S 1.6, learned from r²SCAN without spin), with D3(BJ) added. From 48 choices of reacting atoms it relaxed 160 poses with the bonds half made, tried to climb from 32 of them to saddles, and drove the bonds from 20 other starts, and found 20 paths, repeats included. The choices were of these sorts: In goes to a bridging F of the same Li atom; In goes to a bridging F that isn't bonded to that Li atom. 2 of the lowest paths were then tried in DFT. The record gives one that runs downhill from the gas if there is one, and otherwise the lowest, preferring those without side reactions. A lower path, or another reaction altogether, may exist. Any barrier between the gas and the path's start wasn't searched for in DFT. Where a path's products lie above its saddle, it was ranked mostly by their energy in the potential. The potential also searched for deeper bound states, from about 30 starts in which the ligand had already passed. By the potential, none was deep enough for its rise to the products to exceed the path's largest.", "warnings": "The optimiser's points go through the program's interface for dynamics, which can warn of a trajectory's energy whenever the search jumps to an unrelated structure. A real change of electronic state at a given structure shows against its single point, and is then listed as a doubt."}, "known_errors": ["This sort missed our check against the temperatures at which chlorosilanes begin to exchange Cl for F on fluoride powders, which tests only an order. Over 14 cases, the path's highest point over the free reagent in r²SCAN+rVV10 put 16 of 22 like pairs (73%) in the measured order, where the mark was 75% and chance gives 50%. No other reagent or sort of surface was tested. Si(CH₃)₄, which doesn't react, lay above SiCl₄ on 5 of the 5 fluorides that have both values, where the mark was 5 of 6. No single step's measured barrier was found.", "A search with twice the effort and another seed led DFT to a highest saddle or a product over 0.1 eV lower in 8 of 28 repeated cases (by up to 1.19 eV), and to another sort of outcome in 3. On bare oxides alone, it found a lower one in 4 of 7. A finer k-mesh changed 14 cases' energies by 0.003 eV on average (0.4% of their mean size), and by at most 0.01.", "Molecules and crystals passed our check of the changes between like cases, against measured or tabulated enthalpies, which include the vibrations that these energies lack. r²SCAN+rVV10's mean errors, with their shares of the enthalpies' mean size, were 0.17 eV (5%) for 19 sublimations of halides, 0.10 eV (9%) for 13 gaseous dimers and adducts, 0.31 eV (33%) for 9 gas reactions that each exchange two to four F for Cl (half of it from InF₃ alone) and 0.33 eV (35%) for 4 reactions that form gaseous acetylacetonates. In the first two groups its values mostly lie above the enthalpies. On r²SCAN+rVV10's structures the four shares were 4, 8, 50 and 52% in HSE06-D3(BJ); 11, 10, 39 and 46% in rev-vdW-DF2; 43, 42, 41 and 53% in RPBE; 4, 5, 35 and 24% in ωB97M-V.", "Energies are electronic ones, extrapolated to no smearing, with no zero-point, thermal or entropy terms and no spin–orbit coupling. They hold for this slab and coverage, and the slab's size wasn't varied for this case."], "doubts": ["Some of these results are doubtful; see the notes after them."], "reacting_bonds": {"site_and_mechanism": "In goes to a bridging F that isn't bonded to that Li atom", "bonds_to_form": ["C160–Li52", "In151–F126"], "bonds_to_break": ["In151–C160"]}, "outcome": "No saddle was found. The atoms were dragged into the product's bonding, and fell out of it when they were let go. So as far as it was followed, the step needs only the rise to the products apart. The rest of the way to the gas wasn't calculated.", "values": [{"quantity": "rise with no saddle", "definition": "The energy of the products apart less that of the path's start. r²SCAN+rVV10 found no saddle on the way. The other methods didn't test for one.", "eV": {"r²SCAN+rVV10": 3.06, "HSE06-D3(BJ)": 3.23, "rev-vdW-DF2": 2.8, "RPBE": 2.04, "ωB97M-V": 3.05}, "agreement": "The slab's 4 methods with dispersion span 0.43 eV, or 14% of r²SCAN+rVV10's value."}, {"quantity": "largest rise", "definition": "Each method's own largest rise from one state to a later one, between the reactants and the products, among the states that it calculated. In r²SCAN+rVV10 it's from the path's start to the products apart.", "eV": {"r²SCAN+rVV10": 3.06, "HSE06-D3(BJ)": 3.23, "rev-vdW-DF2": 2.8, "RPBE": 2.27, "ωB97M-V": 3.05}, "agreement": "The slab's 4 methods with dispersion span 0.43 eV, or 14% of r²SCAN+rVV10's value."}, {"quantity": "adsorption energy", "definition": "The energy of the path's start less that of the reactants apart. It's negative where the gas binds. That state is a chemically bound adduct, with In151–F126 formed. Only places near the reacting sites were searched.", "eV": {"r²SCAN+rVV10": -0.79, "HSE06-D3(BJ)": -0.98, "rev-vdW-DF2": -0.56, "RPBE": 0.24, "ωB97M-V": -0.73}, "agreement": "The slab's 4 methods with dispersion agree on the sign, and span 0.42 eV, or 53% of r²SCAN+rVV10's value. RPBE, without dispersion, has the opposite sign to r²SCAN+rVV10."}, {"quantity": "reaction energy", "definition": "The energy of the products apart less that of the reactants apart. It's negative where the step releases energy. The surface after was relaxed from this path's end, and may not be in its lowest form.", "eV": {"r²SCAN+rVV10": 2.27, "HSE06-D3(BJ)": 2.24, "rev-vdW-DF2": 2.24, "RPBE": 2.27, "ωB97M-V": 2.31}, "agreement": "The slab's 4 methods with dispersion agree on the sign, and span 0.07 eV, or 3% of r²SCAN+rVV10's value. RPBE, without dispersion, has the same sign as r²SCAN+rVV10."}], "notes": ["Once the gas had left, the ligand moved to another atom, from Li52 to Li49, Li53, Li56 and Li70."], "states": {"about": "All of these are r²SCAN+rVV10's, unless a key names another method. An atom's number is its place in the cell, and a bonded neighbour is any atom within about 1.3 times the sum of the covalent radii, which at a saddle can be a mere contact. Energies count from the surface before the step, with any arriving gas far away. Stiff vibrations are the harmonic ones above 1300 cm⁻¹, of the atoms around the reacting bonds alone. A slab's gap and edges are those of the whole thin slab at its k-points, surface states and underside included, so they aren't the material's own. Where a molecule has no bound empty level, its LUMO is a state of its box. The dipole is the whole cell's, and is positive where its positive end is on top.", "in_order": [{"state": "the surface before the step", "is": "a minimum", "bonded_neighbours_Å": {"Li52": "F110 1.95, F129 1.99, F124 1.99, F122 1.99, F123 1.99", "F126": "Li53 1.99, Li70 1.99, Li56 1.99, Li49 1.99, Li55 2.00"}, "bader_charges_e": {"Li52": 0.92, "F126": -0.91}, "gap_eV": {"r²SCAN+rVV10": 7.77, "HSE06-D3(BJ)": 8.75}, "band_edges_from_the_vacuum_eV": {"r²SCAN+rVV10": {"highest_filled": -8.18, "lowest_empty": -0.41}, "HSE06-D3(BJ)": {"highest_filled": -9.27, "lowest_empty": -0.53}}, "dipole_e_Å": -0.02}, {"state": "the arriving gas", "is": "a molecule of InC₃H₉", "lengths_Å": {"In151–C160": 2.17}, "stiff_vibrations_per_cm": [1451, 1453, 3031, 3106, 3127], "bonded_neighbours_Å": {"In151": "C152 2.17, C156 2.17, C160 2.17", "C160": "H163 1.09, H161 1.09, H162 1.09, In151 2.17"}, "bader_charges_e": {"In151": 1.23, "C160": -0.38}, "homo_lumo_gap_eV": {"r²SCAN+rVV10": 4.75, "HSE06-D3(BJ)": 5.39}}, {"state": "the path's start", "is": "a minimum", "energy_eV": -0.79, "lengths_Å": {"C160–Li52": 3.7, "In151–F126": 2.38, "In151–C160": 2.18}, "stiff_vibrations_per_cm": [1449, 1464, 3028, 3094, 3121], "bonded_neighbours_Å": {"Li52": "F110 1.97, F129 1.98, F122 1.98, F124 1.99, F123 2.00", "F126": "Li70 2.06, Li53 2.07, Li56 2.07, Li49 2.07, Li55 2.27, In151 2.38", "In151": "C156 2.18, C160 2.18, C152 2.18, F126 2.38", "C160": "H161 1.09, H163 1.09, H162 1.09, In151 2.18"}, "bader_charges_e": {"Li52": 0.92, "F126": -0.89, "In151": 1.29, "C160": -0.4, "sum over the atoms from the gas": -0.03}, "gap_eV": {"r²SCAN+rVV10": 5.11, "HSE06-D3(BJ)": 5.56}, "dipole_e_Å": -0.24}, {"state": "the path's end", "is": "no minimum, but the point to which the atoms were dragged", "energy_eV": 0.28, "lengths_Å": {"C160–Li52": 2.4, "In151–F126": 2.24, "In151–C160": 2.75}, "other_bonds_since_the_reactants": "Li52–H161 and Li52–H163 formed"}, {"state": "the surface after the step", "is": "a minimum", "lengths_Å": {"C160–Li52": 4.58}, "stiff_vibrations_per_cm": [1445, 1521, 2915, 2955, 2967], "bonded_neighbours_Å": {"Li52": "F110 1.96, F123 1.96, F122 1.98, F129 1.98, F124 2.00", "C160": "H163 1.10, H161 1.11, H162 1.11, Li53 2.31, Li56 2.32, Li49 2.34, Li70 2.35"}, "bader_charges_e": {"Li52": 0.92, "C160": -0.63}, "gap_eV": {"r²SCAN+rVV10": 4.58, "HSE06-D3(BJ)": 5.06}, "band_edges_from_the_vacuum_eV": {"r²SCAN+rVV10": {"highest_filled": -5.26, "lowest_empty": -0.68}, "HSE06-D3(BJ)": {"highest_filled": -5.85, "lowest_empty": -0.79}}, "dipole_e_Å": -0.19, "other_bonds_since_the_reactants": "Li49–C160, Li53–C160, Li53–H163, Li56–C160, Li56–H161 and Li70–C160 formed"}, {"state": "the leaving gas", "is": "a molecule of InC₂H₆F", "lengths_Å": {"In151–F126": 1.99}, "bonded_neighbours_Å": {"F126": "In151 1.99", "In151": "F126 1.99, C156 2.13, C152 2.13"}, "bader_charges_e": {"F126": -0.77, "In151": 1.41}, "homo_lumo_gap_eV": {"r²SCAN+rVV10": 5.31, "HSE06-D3(BJ)": 6.0}}]}, "structures": {"about": "Positions in Å of the reacting groups and the atoms that hold them, with the vacuum along +z. The minima and saddles are r²SCAN+rVV10's. The slab is periodic in its plane, so two bonded atoms may be printed a cell apart.", "the path's start": "Li49 7.22 0.29 13.99; Li52 5.79 5.80 13.94; Li53 6.50 3.13 13.98; Li55 5.46 1.36 11.94; Li56 3.70 2.41 13.94; Li70 4.39 -0.38 13.95; F110 5.79 5.79 11.98; F122 6.81 7.50 13.98; F123 4.76 4.08 13.95; F124 7.50 4.78 13.97; F126 5.46 1.36 14.21; F129 4.09 6.81 13.98; In151 5.65 1.34 16.58; C152 7.33 -0.03 16.77; H153 7.10 -1.03 16.40; H154 8.24 0.33 16.30; H155 7.54 -0.12 17.84; C156 3.65 0.54 16.94; H157 3.53 0.39 18.01; H158 2.87 1.21 16.60; H159 3.51 -0.43 16.46; C160 6.06 3.47 16.81; H161 5.21 4.09 16.50; H162 6.25 3.66 17.87; H163 6.95 3.80 16.27", "the surface after the step": "Li49 7.20 0.33 13.98; Li52 5.79 5.80 13.93; Li53 6.49 3.11 13.97; Li55 5.45 1.36 11.91; Li56 3.72 2.42 13.97; Li70 4.40 -0.38 13.99; F110 5.80 5.79 11.97; F122 6.81 7.50 13.98; F123 4.76 4.13 13.96; F124 7.50 4.78 13.99; F129 4.08 6.82 13.98; C160 5.45 1.39 15.12; H161 4.48 1.50 15.62; H162 5.80 0.44 15.56; H163 6.07 2.12 15.67"}, "notes_on_the_results": {"doubts": ["The path was followed only to where the leaving halogen is still bonded to the surface, so a saddle may follow, and the rise may be larger."]}, "run_times": ["search for a molecule's low forms with the learned potential OrbMol-v2, 2 runs (10 to 13 atoms): 16 to 18 s each on 8 vCPUs (AMD EPYC).", "search for the step's paths with the learned potential PET-MAD and D3(BJ) (163 atoms): 2,175 s on 16 vCPUs (Intel Xeon).", "r²SCAN+rVV10 relaxation, with the learned potential PET-MAD choosing the steps, 6 runs (150 to 163 atoms): 24 to 205 s each on 16 vCPUs (AMD EPYC, Intel Xeon).", "r²SCAN+rVV10 single point, with a search for lower electronic states, 8 runs (150 to 163 atoms): 33 to 157 s each on 16 vCPUs (AMD EPYC, AMD EPYC 9755, Intel Xeon 6975P-C).", "r²SCAN+rVV10 relaxation of a molecule in the DFT code, with the learned potential PET-MAD choosing the steps, 3 runs (10 to 13 atoms): 26 to 49 s each on 8 vCPUs (AMD EPYC, Intel Xeon).", "r²SCAN+rVV10 single point of a molecule in the DFT code, with a search for lower electronic states, 5 runs (10 to 13 atoms): 39 to 58 s each on 8 vCPUs (AMD EPYC, Intel Xeon).", "r²SCAN+rVV10 search for saddles and their ends in the DFT code, with the learned potential PET-MAD choosing the steps (163 atoms): 1,732 s on 16 vCPUs (AMD EPYC).", "rev-vdW-DF2 single point of a molecule in the DFT code, with a search for lower electronic states, 4 runs (10 to 13 atoms): 19 to 43 s each on 8 vCPUs (AMD EPYC).", "RPBE single point of a molecule in the DFT code, with a search for lower electronic states, 4 runs (10 to 13 atoms): 10 to 28 s each on 8 vCPUs (AMD EPYC).", "HSE06-D3(BJ) single point of a molecule in the DFT code, with a search for lower electronic states, 3 runs (10 to 13 atoms): 25 to 63 s each on 8 vCPUs (AMD EPYC).", "ωB97M-V single point of a molecule in the DFT code, with a search for lower electronic states, 2 runs (10 to 13 atoms): 60 to 87 s each on 8 vCPUs (AMD EPYC).", "rev-vdW-DF2 single point, with a search for lower electronic states, 3 runs (150 to 153 atoms): 28 to 48 s each on 16 vCPUs (AMD EPYC).", "RPBE single point, with a search for lower electronic states, 3 runs (150 to 153 atoms): 17 to 47 s each on 16 vCPUs (AMD EPYC, Intel Xeon 6975P-C).", "HSE06-D3(BJ) single point, with a search for lower electronic states (150 atoms): 15 s on one H100.", "ωB97M-V single point, with a search for lower electronic states (150 atoms): 19 s on one H100.", "rev-vdW-DF2 single points on 2 structures in the DFT code, with a search for lower electronic states (163 atoms): 164 s on 16 vCPUs (Intel Xeon).", "RPBE single points on 2 structures in the DFT code, with a search for lower electronic states (163 atoms): 88 s on 16 vCPUs (Intel Xeon).", "HSE06-D3(BJ) single points on 2 structures in the DFT code, with a search for lower electronic states (163 atoms): 28 s on one H100.", "ωB97M-V single points on 2 structures in the DFT code, with a search for lower electronic states (163 atoms): 50 s on one H100.", "r²SCAN+rVV10 force constants by finite differences in the DFT code, 3 runs (150 to 163 atoms): 854 to 1,517 s each on 16 vCPUs (Intel Xeon, Intel Xeon 6975P-C).", "r²SCAN+rVV10 force constants by finite differences in the DFT code, 2 runs (10 to 13 atoms): 94 to 624 s each on 8 vCPUs (AMD EPYC, Intel Xeon).", "search for bound states with the learned potential PET-MAD and D3(BJ) (163 atoms): 366 s on 16 vCPUs (AMD EPYC).", "HSE06-D3(BJ) single point, with a search for lower electronic states (150 atoms): 21 s on one H200.", "ωB97M-V single point, with a search for lower electronic states (150 atoms): 25 s on one H200.", "search for low forms with the learned potential PET-MAD and D3(BJ) (153 atoms): 1,147 s on 16 vCPUs (Intel Xeon).", "HSE06-D3(BJ) single point, with a search for lower electronic states (153 atoms): 600 s on 16 vCPUs (Intel Xeon).", "ωB97M-V single point, with a search for lower electronic states (153 atoms): 448 s on 16 vCPUs (AMD EPYC).", "r²SCAN+rVV10 relaxation of a molecule in the DFT code, with the learned potential OrbMol-v2 choosing the steps, 2 runs (10 to 13 atoms): 21 to 29 s each on 16 vCPUs (AMD EPYC).", "HSE06-D3(BJ) single point of a molecule in the DFT code, with a search for lower electronic states (13 atoms): 15 s on one H200.", "ωB97M-V single point of a molecule in the DFT code, with a search for lower electronic states, 2 runs (10 to 13 atoms): 16 to 29 s each on one H200.", "a run of the DFT code that needed more memory (10 atoms): 86 s on 8 vCPUs (AMD EPYC)."]}